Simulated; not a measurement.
{"step": "SiHI* → SiI* + H*", "face": "CoSi₂(110)", "about": "Part of a network of reactions for the thermal atomic layer deposition of CoSi2 on itself. The slab was cut from the crystal at rev-vdW-DF2's lattice (a = 5.349 Å), and is 7.6 Å thick, with its lowest 60% of atoms held and Co and Si outermost. In rev-vdW-DF2 its surface energy is 16% above that of the lowest face that was tried, (111), at chemical potentials midway between those of the film's equilibria with its two neighbouring solids. In rev-vdW-DF2's tests of this slab with Cl, CO and an adatom, a finer k-mesh than the energies' moved an energy of adsorption by up to 0.03 eV (1.8%), a wider cell (where the site was the same) by 0.02 eV (1.3%), and more held layers by 0.03 eV (1.8%), where the percentages are of those energies' mean size.", "method": "Plane-wave PAW DFT in our DFT code. rev-vdW-DF2 made the structures and vibrations, from starts that learned potentials proposed, and r²SCAN+rVV10, optB88-vdW and RPBE are single points on those structures. optB88-vdW is close kin to rev-vdW-DF2, so their agreement shows little, and RPBE has no dispersion, so it binds large fragments too weakly. A star marks what is adsorbed. Each fragment is alone in its cell on a clean face, where a film that grows is crowded and rough. Energies are electronic, with no zero-point energy unless they say so. The slab is Co30Si60, with its lowest 54 atoms held, in a cell of 1.21 nm² by 25 Å, with a dipole correction. Its k-mesh is 2×2 shifted for structures and 3×3 shifted for energies, which are extrapolated from a Gaussian smearing of 0.2 eV. Each energy had a search for lower electronic states. rev-vdW-DF2's also tested for a magnet, and the other methods have spin only where it found one. Wavenumbers are with the slab held still, so by the reduced mass the stretch of a bond to one of its atoms is too low, by up to about half where that atom is much the lighter. Reactants and products are each at their lowest found, and apart, from runs that aren't among those timed here. Atoms count as bonded within 1.22 times the sum of their covalent radii plus 0.1 Å, and hollows of different stacking aren't told apart.", "search": "The learned potential PET-MAD began 18 scans and 40 guesses with the bonds half made, and refined the lowest, which it also tried at 24 other places. Another learned potential climbed from 32 copies of the lowest tops. DFT tried 2 of the lowest paths, and a lower one may exist. Moves between sites and conformers are taken to be faster than the step. One calculator jumped between all these structures, which is the likely cause of any warning on its trajectory's energy.", "known_errors": ["Against 15 barriers of small molecules on Ru, Rh, Ir and NiAl, derived from measurements (three are those of functionals that match molecular beams, one of them RPBE), the mean absolute error was 0.41 eV (46% of the mean size) in rev-vdW-DF2, 0.50 (55%) in r²SCAN+rVV10, 0.35 (39%) in optB88-vdW and 0.16 (18%) in RPBE. On average rev-vdW-DF2 put the 7 from the gas 0.56 eV (77%) too low, the 5 splittings on the surface 0.29 eV (31%) too low and the 3 recombinations 0.28 eV (22%) too high. In rev-vdW-DF2, 29 differences between them of over 0.2 eV (0.87 on average) were 58% off, and 86% had the right sign. So rev-vdW-DF2 missed our pass mark (0.2 eV and 25%, with differences under 50% off and 85% right in sign). RPBE met it. Trends between faces are barely tested. No measured case had a halogen, a precursor or a large ligand, or was on Mo or a silicide.", "A random 162 steps were searched again on PET-MAD alone, about three times as hard and from another seed. In rev-vdW-DF2 its top was over 0.1 eV lower (about 14% of a typical barrier) in 24, and that much higher in 11. Only 10 of the lower ones were converged saddles that lead to the products, and those were at most 0.5 eV lower.", "As a test of the program alone, VASP made r²SCAN+rVV10 single points on the same structures for 1099 steps of smaller fragments without spin. Its barriers differed from our DFT code's by a mean 0.004 eV (0.6% of their mean size), and by at most 0.03."], "outcome": "The top is a saddle that was converged on DFT's forces, with a negative curvature along its mode. DFT relaxations from its two sides gave the structures before and after it. Those could stop at 0.05 eV/Å, so either may be a shelf and no true minimum.", "top_above_the_reactants_eV": {"rev-vdW-DF2": 0.29, "r²SCAN+rVV10": 0.19, "optB88-vdW": 0.3, "RPBE": -0.04, "range": "0.34 eV, 166% of their mean size (0.11 eV without RPBE)"}, "reaction_energy_eV": {"rev-vdW-DF2": -0.37, "r²SCAN+rVV10": -0.59, "optB88-vdW": -0.26, "RPBE": -0.64, "range": "0.38 eV, 82% of their mean size (0.33 eV without RPBE)", "signs": "agree"}, "rates": {"about": "By transition-state theory, at kT/h over the highest in free energy of the top and the two sides, with no tunnelling, diffusion or count of equivalent paths. Where two fragments meet, a constant is per site, and is to be multiplied by both coverages. The adsorbate's atoms vibrate harmonically on a rigid slab, with imaginary modes and those under 50 cm⁻¹ raised to that, which understates the entropy of what is loosely bound.", "°C": [200, 300, 400], "forward": {"rev-vdW-DF2_zero_point_change_to_the_top_eV": -0.04, "rev-vdW-DF2_prefactor_over_the_top_at_300_°C_per_s": "5.5e+12", "log10_rate_constant_per_s": {"rev-vdW-DF2": [10.0, 10.5, 10.9], "r²SCAN+rVV10": [11.2, 11.5, 11.7], "optB88-vdW": [9.9, 10.5, 10.8], "RPBE": [13.0, 13.1, 13.1], "range": [3.1, 2.6, 2.3], "range_without_RPBE": [1.3, 1.0, 0.9]}}, "backward": {"rev-vdW-DF2_zero_point_change_to_the_top_eV": -0.03, "rev-vdW-DF2_prefactor_over_the_top_at_300_°C_per_s": "7.1e+12", "log10_rate_constant_per_s": {"rev-vdW-DF2": [6.0, 7.2, 8.1], "r²SCAN+rVV10": [4.8, 6.3, 7.3], "optB88-vdW": [7.1, 8.2, 8.9], "RPBE": [6.2, 7.5, 8.4], "range": [2.3, 1.9, 1.6], "range_without_RPBE": [2.3, 1.9, 1.6]}}}, "in_rev-vdW-DF2": {"apart": {"SiHI*": "Si to 1 Co and 2 Si; I to 1 Co", "H*": "H to 1 Co and 1 Si", "SiI*": "Si to 2 Co and 4 Si"}, "along_the_path": {"before": {"eV_against_the_top_on_the_structures_mesh": -0.03, "parting_Si1–H2_Å": 1.78, "bonded": "Si to 2 Co and 2 Si; H to 1 Co"}, "top": {"eV_against_the_top_on_the_structures_mesh": 0.0, "parting_Si1–H2_Å": 2.24, "bonded": "Si to 2 Co and 2 Si; H to 1 Co"}, "after": {"eV_against_the_top_on_the_structures_mesh": -0.19, "parting_Si1–H2_Å": 2.93, "bonded": "Si to 2 Co and 2 Si; H to 1 Co and 1 Si"}}, "at_the_top": {"bonds_to_the_slab_Å": {"Si1–Si(s)": [2.28, 2.28], "Si1–Co(s)": [2.29, 2.4], "H2–Co(s)": [1.51]}, "own_bonds_Å": {"Si1–I3": 2.44}, "bader_charge_e": 0.09, "bader_charges_e": {"Si1": 0.68, "H2": -0.16, "I3": -0.42}, "work_function_eV": {"clean": 5.09, "with_it": 4.95}, "d_band_centre_of_the_bonded_atoms_when_clean_eV": -1.17, "largest_move_of_a_slab_atom_Å": 0.28, "wavenumbers_cm-1": "317i 23 30 110 206 288 331 485 1853", "structure_Å": "Si1 0.00 0.00 1.60; H2 -1.04 1.98 1.56; I3 0.03 -0.06 4.04; Co(s) -0.60 1.66 0.14; Co(s) 0.63 -1.76 0.08; Si(s) 1.53 0.48 -0.02; Si(s) -1.48 -0.63 -0.03"}}, "notes": ["In RPBE the top lies below the reactants or the products, so the barrier is only the rise to the higher of those."], "run_times": ["a search for a fragment's poses with the learned potential PET-MAD (93 atoms): 357 s on 16 vCPUs (Intel Xeon).", "a search for a step's saddles with the learned potential PET-MAD (93 atoms): 2,269 s on 16 vCPUs (AMD EPYC).", "rev-vdW-DF2 search for a saddle and its ends in our DFT code, with the learned potential PET-MAD choosing the steps, 2 runs (93 atoms): 514 to 636 s each on 16 vCPUs (Intel Xeon).", "rev-vdW-DF2 relaxation of a slab in our DFT code (90 atoms): 25 s on 16 vCPUs (AMD EPYC).", "rev-vdW-DF2 single point on a slab in our DFT code, with a search for lower electronic states, 3 runs (90 to 93 atoms): 59 to 699 s each on 16 vCPUs (AMD EPYC, Intel Xeon).", "r²SCAN+rVV10 single point on a slab in our DFT code, with a search for lower electronic states, 2 runs (90 to 93 atoms): 132 to 290 s each on 16 vCPUs (AMD EPYC, Intel Xeon).", "optB88-vdW single point on a slab in our DFT code, with a search for lower electronic states, 2 runs (90 to 93 atoms): 50 to 154 s each on 16 vCPUs (AMD EPYC, Intel Xeon).", "RPBE single point on a slab in our DFT code, with a search for lower electronic states, 2 runs (90 to 93 atoms): 38 to 106 s each on 16 vCPUs (AMD EPYC, Intel Xeon).", "searches for saddles and their ends with a learned potential, and not DFT (93 atoms): 16 s on one shared H100.", "rev-vdW-DF2 force constants of an adsorbate by finite differences in our DFT code (93 atoms): 228 s on 16 vCPUs (AMD EPYC)."]}